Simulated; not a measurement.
{"formula": "SrSn3", "space_group": "R-3m", "property": "surface energy and work function", "of": {"face": "(1 0 -1 1)", "termination": "2 Sn, with Sr at 0.63 Å beneath it as cut"}, "method": {"name": "r²SCAN on a slab", "program": "dft"}, "notes": ["The cut breaks 12.4 Sr–Sn (3.48 to 3.56 Å) and 9.9 Sn–Sn (3.01 to 3.16 Å) bonds per nm², for the two new faces together.", "The slab is bare and stoichiometric. A learned potential (PET-OMat) chose its cut and starting positions, from which r²SCAN relaxed it.", "The values leave out spin–orbit coupling.", "The remaining notes are on the crystal's structure and ground state.", "r²SCAN puts grey tin, the reference for Sn, about 0.1 eV per atom too far below white tin, the metal (against the real difference in Mehl et al., arXiv:2010.07168). So a metal's formation energy can be about 0.1 eV too high for each Sn atom, as our fit to measured intermetallics also finds, with a wide scatter. That changes its energy above the hull only where elemental Sn is a competing phase."], "caution": "Some of these results are doubtful; see the notes after them.", "structure": {"cell": {"a": 6.918, "c": 34.377}, "sites": [["Sr", "6c", 0, 0, 0.138], ["Sr", "6c", 0, 0, 0.2969], ["Sn", "18h", 0.1451, 0.8549, 0.4519], ["Sn", "18h", 0.1556, 0.8444, 0.0464]], "relaxed_in": "r²SCAN", "starting_structure": "a calculated one from the Materials Project", "slab": {"atoms": 32, "thickness_A": 11.8, "surface_cell": {"a": 6.92, "b": 12.14, "gamma": 106.6}}}, "values": {"surface_energy_J_per_m2": null, "work_function_eV": null}, "ground_state": {"method": "r²SCAN", "program": "dft", "energy_above_hull_meV_per_atom": 63, "magnetic_order": "none"}, "notes_on_the_results": {"notes": ["More than 3.5 Å below the face, neighbouring atoms move 1.1 Å against each other as the slab relaxes, so it may no longer be a piece of this crystal. So its figures are unreliable, and none is given as a value."], "on_the_method": {"known_error": "None applies, since it gives no value."}}, "run_times": {"this_property": ["The learned potential PET-OMat, first guess at the structure, which DFT may not use (16 atoms): 11 s on 4 vCPUs (AMD EPYC).", "The learned potential PET-OMat, screening and relaxations of candidate slabs, 3 runs (at most 112 atoms): from 66 s (1 face) to 5.3 min (14 faces) on 16 vCPUs (Intel Xeon), summing to 7.9 min.", "r²SCAN relaxation in a fixed cell, 5 runs (cell with vacuum): from 16 s (16 atoms, 36 k-points, 4 steps) to 3.6 min (32 atoms, 18 k-points, 20 steps) on 16 vCPUs (AMD EPYC), summing to 6.6 min.", "r²SCAN single point, 2 runs (16 atoms, 64 k-points, cell with vacuum): 28 to 29 s each on 4 vCPUs (AMD EPYC).", "r²SCAN single point, 5 runs: from 43 s (16 atoms, 440 k-points) to 73 s (16 atoms, 480 k-points) on 16 vCPUs (AMD EPYC), summing to 4.8 min.", "r²SCAN single point (16 atoms, 384 k-points): 2.1 min on 4 vCPUs (Intel Xeon 6975P-C).", "Together these used 5.3 vCPU-hours.", "These runs were for 5 cuts of its faces together."]}}